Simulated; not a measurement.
{"formula": "Cs2KErF6", "space_group": "I4/m", "property": "refractive index and optical absorption", "method": {"name": "r²SCAN by independent particles, moved to HSE06's gap, without excitons, local fields, phonons or spin–orbit coupling", "program": "our DFT code", "known_error": "We have no test with 4f electrons held in the core, and in our tests on 54 other crystals with direct gaps over 1.2 eV, it missed the refractive index measured below the gap by 3% on average."}, "notes": ["The 4f electrons of Er are held in the core, so every transition from or to them is missing, and the real crystal can absorb light below these onsets.", "The onsets rest on HSE06's gap, which is too narrow in such halides, and leave out excitons, which lower a real edge and so take back part of that error. In our tests on five, that gap lay from 1.5 eV under the measured edge of absorption to 0.3 above it.", "The remaining notes are on the crystal's structure and ground state.", "Er is calculated as trivalent, with its 4f electrons held in the core, so their moment and levels are left out. Its PAW file is pslibrary's, regenerated with an added f projector that was set by agreement with VASP.", "The gap in r²SCAN is usually too narrow, but the 4f levels that are left out, above all Pr's and Tb's, can really lie inside a wide gap, and make the real one narrower still."], "structure": {"cell": {"a": 6.617, "c": 9.44}, "sites": [["Cs", "4d", 0, 0.5, 0.25], ["K", "2a", 0, 0, 0], ["Er", "2b", 0, 0, 0.5], ["F", "4e", 0, 0, 0.2729], ["F", "8h", 0.2426, 0.3036, 0]], "relaxed_in": "r²SCAN", "starting_structure": "a calculated one from the Open Quantum Materials Database"}, "values": {"refractive_index_at_long_wavelengths": 1.47, "electronic_permittivity": 2.17, "refractive_index_at_589_nm": 1.48, "birefringence_at_long_wavelengths": 0.001, "birefringence_at_589_nm": 0.001, "abbe_number": 90, "onset_of_direct_absorption_at_1_per_μm_eV": 8.89, "onset_above_band_gap_eV": 0.09, "onset_of_direct_absorption_at_10_per_μm_eV": 9.79, "direct_absorption_at_589_nm_per_μm": 0, "efficiency_of_an_ideal_solar_cell_0.5_μm_thick_by_direct_absorption_percent": 0.0}, "ground_state": {"method": "r²SCAN", "program": "our DFT code", "energy_above_hull_meV_per_atom": 0, "magnetic_order_without_4f_moments": "none"}, "notes_on_the_results": {"notes": ["Every transition is moved up by 1.22 eV, which makes the least direct gap 8.84 eV, as in HSE06. The band gap in HSE06 is 8.80 eV, and without phonons nothing is absorbed between the two.", "The transition across r²SCAN's least direct gap, at Γ, is allowed: its Kane energy 2|p|²/m is 4.87 eV, as a mean over polarisations (4.7 across c and 5.2 along c). That is summed over the 6 transitions within about 0.03 eV of the lowest.", "The polarisations' onsets lie close together: their spread, from where one reaches 1 per μm to where all do, is 0.01 eV.", "Up to 16 eV, the mean ε₂, smoothed by 0.1 eV, has peaks of 3.8 at 11.2 eV, 1.4 at 13.2 eV and 6.2 at 15.3 eV.", "The remaining notes are on the crystal's structure and ground state.", "The crystal's relaxation began in space group P-1 with 10 atoms in the primitive cell, and ended within 0.03 Å of the higher symmetry of space group I4/m."]}, "run_times": {"this_property": ["Our DFT code, HSE06 single point with band energies (10 atoms, 3×3×3 k-mesh, bands at 8 k-points): 78 s on 16 vCPUs (Intel Xeon).", "Our DFT code, r²SCAN single point with independent-particle optics (10 atoms, 108 k-points, 95 bands, k·p interpolation between the k-points): 1.8 min on 4 vCPUs (Intel Xeon).", "Our DFT code, r²SCAN single point with independent-particle optics (10 atoms, 108 k-points, 1 k-point for the optics, 37 empty bands): 25 s on 4 vCPUs (Intel Xeon).", "Together these used 30 vCPU-minutes."]}}